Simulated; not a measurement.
{"formula": "MgZnSi2P4", "space_group": "I-4", "property": "large polarons", "method": {"name": "r²SCAN, by Fröhlich's model and Feynman's solution of it, from the band masses, the Born charges and the vibrations at Γ", "program": "dft", "known_error": "In our tests on six simple semiconductors and halides, the electrons' coupling lay within 20% of the value that follows from measurements in five (listed by Devreese, arXiv:cond-mat/0004497) and was half of it in CuCl (whose measured phonon we took from memory), and holes, edges of d or f bands and compounds of Pb, Bi or Po weren't tested."}, "notes": ["Masses are in electron masses, at the polar phonons' energy from each band edge, and α is the Fröhlich coupling. The model leaves out short-range forces, which can trap a carrier whatever its α.", "The remaining notes are on the crystal's structure and ground state.", "The gap in r²SCAN is typically 20 to 30% too narrow, by our tests."], "values": {"electron_frohlich_coupling": 0.221, "electron_polaron_binding_meV": 12, "electron_polaron_mass_m_e": 0.36, "hole_frohlich_coupling": 0.25, "hole_polaron_binding_meV": 13, "hole_polaron_mass_m_e": 0.54, "mean_longitudinal_polar_phonon_meV": 52}, "structure": {"cell": {"a": 5.525, "c": 10.435}, "sites": [["Mg", "2a", 0, 0, 0], ["Zn", "2c", 0, 0.5, 0.25], ["Si", "2b", 0, 0, 0.5], ["Si", "2d", 0, 0.5, 0.75], ["P", "8g", 0.2201, 0.2413, 0.6289]], "relaxed_in": "r²SCAN", "starting_structure": "a calculated one from the Open Quantum Materials Database"}, "ground_state": {"method": "r²SCAN", "program": "dft", "energy_above_hull_meV_per_atom": 16, "magnetic_order": "none"}, "notes_on_the_results": {"notes": ["ε∞ is 8.62 and ε₀ is 10.7, and 1/ε∞ − 1/ε₀, as a mean over directions, is 0.0228. The longitudinal polar modes that screen most lie between 34 and 64 meV.", "Electrons, at Γ: the conductivity mass is 0.35, and α uses ⟨√m⟩² = 0.35. Summed over the polar modes, α is 0.22, and with a mean phonon of 52 meV the length √(ħ/2mω) is 14.4 Å. The polaron is bound by 11.6 meV, and its mass is 0.36.", "Holes, at Γ: the conductivity mass is 0.51, and α uses ⟨√m⟩² = 0.45. Summed over the polar modes, α is 0.25, and with a mean phonon of 52 meV the length √(ħ/2mω) is 12.8 Å. The polaron is bound by 13.0 meV, and its mass is 0.54.", "Each band within 0.12 eV of an edge is calculated out to 0.4 Å⁻¹ from it, and interpolated smoothly between the calculated directions. The conductivity mass is from the carriers' mean squared speed in those bands, by Boltzmann's weights. Their kT is set to two fifths of the phonons' energy, so that a parabolic band's current would be carried at that energy.", "For the coupling and the range of masses, a band is taken as a parabola in each direction, which understates α and the polaron's mass where it flattens further out. Where it doesn't reach the phonons' energy, the parabola is fitted where it comes nearest to that, and is rough. In the coupling, a split-off band counts by its Boltzmann factor at 300 K, or is left out if it's over 0.04 eV away and flat in some direction. A polaron's mass is the conductivity mass times the factor that Feynman's whole solution gives for the ellipsoid that best fits its band."]}, "run_times": {"this_property": ["r²SCAN DFPT Γ-point phonons, permittivity and Born charges with their ground state (8 atoms, 5×5×5 k-mesh, further k-points of its own for the field's response): 31 s on 16 vCPUs (AMD EPYC).", "r²SCAN single point with band energies (8 atoms, 4×4×4 k-mesh, bands at 49 k-points): 10 s on 4 vCPUs (AMD EPYC).", "Together these used 8.9 vCPU-minutes."]}}